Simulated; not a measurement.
{"formula": "Zr5Si3", "space_group": "P6_3/mcm", "property": "the elastic constants, and the bulk, shear and Young's moduli, in a hybrid", "method": {"name": "small strains in a hybrid, starting from the crystal as relaxed in PBE0", "program": "dft", "run_in": "PBE0", "as_run": ["The DFT code strained the relaxed crystal in PBE0. Its stresses are corrected for a coarse k-mesh by runs of r²SCAN. r²SCAN has next to no gap there, so that correction is rough. With unscreened exchange a metal's shear constants may be further off."], "in_general": "The crystal is strained slightly along each independent direction, in the hybrid that relaxed it and its own magnetic order. Each cell's atoms are relaxed on a coarse k-mesh, and r²SCAN's change of stress on a fine one corrects for that, except in a magnetic or correlated insulator, or where a strain nearly closes r²SCAN's gap. The moduli are Hill's means at 0 K. The DFT code relaxes the crystal and each strained cell's atoms, and gives the stresses. Our own scripts combine them and fit the constants."}, "caution": "Some of these results are doubtful; see the notes after them.", "structure": {"cell": {"a": 7.968, "c": 5.548}, "sites": [["Zr", "4d", "1/3", "2/3", 0], ["Zr", "6g", 0.2545, 0, 0.25], ["Si", "6g", 0.6107, 0, 0.25]], "relaxed_in": "PBE0", "starting_structure": "a measured one from the Crystallography Open Database"}, "values": {"bulk_modulus_in_GPa": 140, "shear_modulus_in_GPa": 95, "Young's_modulus_in_GPa": 233}, "notes_on_the_results": {"notes": ["The DFT code strained the relaxed crystal in PBE0. Its stresses are corrected for a coarse k-mesh by runs of r²SCAN. r²SCAN has next to no gap there, so that correction is rough. With unscreened exchange a metal's shear constants may be further off.", "Elastic constants in GPa (atoms relaxed under strains of about 2%, x along a and y in the plane of a and b): C₁₁ = 282, C₁₂ = 98.6, C₁₃ = 59.9, C₃₃ = 268, C₄₄ = 91.0.", "A polycrystal, by Hill's mean: bulk modulus 140 GPa, shear modulus 95.2 GPa, Young's modulus 233 GPa, Poisson's ratio 0.22.", "With 80 k-points on the coarse mesh in place of 36, the bulk and shear moduli are 141 and 98.9 GPa, and single strains' stiffnesses move by up to 7%.", "Held at the hybrid's lattice and not its own, and with its atoms relaxed, r²SCAN gives a bulk modulus of 139 GPa and a shear modulus of 91.0 GPa."], "on_the_method": {"caveats": ["With 80 k-points on the coarse mesh in place of 36, the bulk and shear moduli are 141 and 98.9 GPa, and single strains' stiffnesses move by up to 7%."]}}, "run_times": {"this_calculation": ["r²SCAN relaxation in a fixed cell for the elastic constants, 5 runs (16 atoms, 704 k-points): from 32 s (4 steps) to 2.0 min (5 steps) on 16 vCPUs, summing to 5.4 min.", "PBE0 relaxation in a fixed cell for the elastic constants, 4 runs (16 atoms, 36 k-points): from 2.4 min (5 steps) to 7.0 min (6 steps) on 16 vCPUs, summing to 17 min.", "r²SCAN single point for the elastic constants, 8 runs (16 atoms): from 7 s (36 k-points) to 29 s (80 k-points) on 4 vCPUs, summing to 1.8 min.", "r²SCAN single point for the elastic constants, 4 runs (16 atoms, 704 k-points): 8 to 26 s each on 16 vCPUs, summing to 71 s.", "PBE0 single point for the elastic constants, 3 runs (16 atoms, 80 k-points): 56 s to 3.0 min each on 16 vCPUs (AMD EPYC), summing to 4.9 min.", "PBE0 single point for the elastic constants (16 atoms, 80 k-points): 87 s on 32 vCPUs (AMD EPYC).", "Together these used 8.6 vCPU-hours."]}}